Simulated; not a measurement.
{"formula": "TiSi2", "space_group": "Fddd", "property": "dilute substitutional solute", "of": {"solute": "Ga"}, "method": {"name": "r²SCAN supercell, relaxed in a fixed cell and corrected for its strain", "program": "dft", "known_error": "In pure non-magnetic metals, plain r²SCAN missed 22 measured heats of solution by 0.13 eV on average and up to 0.5, 32 changes of volume by 0.6 Å³ and up to 3.8, with transition metals' the worst, and 18 bindings with a vacancy by 0.07 eV and up to 0.2, and all three heats at saturation were 0.3 to 0.7 eV too high; no compound was checked."}, "notes": ["One atom of Ga took the place of one of Si or Ti in a supercell of 48 atoms that repeats every 9.5 Å, and the atoms were relaxed in the fixed cell. Each of two unlike sites was calculated.", "No site between the atoms was calculated. Each relaxation kept its starting symmetry, so a lower form with less would have been missed. Zero-point motion and the entropy of vibrations are left out.", "The remaining notes are on the crystal's structure and ground state.", "A real form can lie above another if it is made at high pressure or temperature. DFT can also misrank two forms, as r²SCAN puts rutile above anatase, and hcp Co above bcc."], "values": {"replaces": "Si", "heat_of_solution_from_its_element_eV": 0.49, "chemical_potential_of_the_replaced_atom_for_that_heat_from_its_element_eV": 0.0, "heat_of_solution_at_saturation_eV": 0.49, "change_of_volume_Å3_per_solute_atom": 3.5}, "structure": {"origin_choice": 2, "cell": {"a": 4.777, "b": 8.229, "c": 8.523}, "sites": [["Ti", "8a", 0.125, 0.125, 0.125], ["Si", "16f", 0.125, 0.4624, 0.125]], "relaxed_in": "r²SCAN", "starting_structure": "a measured one from the Crystallography Open Database"}, "ground_state": {"method": "r²SCAN", "program": "dft", "energy_above_hull_meV_per_atom": 23, "magnetic_order": "none"}, "notes_on_the_results": {"notes": ["Its heat of solution on Si is 0.49 eV, counted from α-Ga (space group Cmce). That is for the growth of the host that favours the solute most, with a chemical potential, counted from the element at 0 K, of 0.00 eV for Si, in equilibrium with solid TiSi from the Materials Project. It would be 2.46 eV on Ti, in the growth that favours each. None of the compounds of Ga that were calculated would form first in that growth, so the heat at saturation is the same. The higher that is, the less dissolves.", "Relaxing moves the nearest atoms: 5 Si by 0.01 Å outwards on average; 5 Ti by 0.04 Å outwards on average. By the cell's stress and the host's bulk modulus, each atom of Ga would swell the crystal by 3.5 Å³, or 25% of a mean atom's volume. No moment was put on the solute.", "The remaining notes are on the crystal's structure and ground state.", "The crystal lies 23 meV per atom above another structure of this formula, one from the Materials Project in space group Cmcm."]}, "run_times": {"this_property": ["Choice of a supercell: 3 s on 16 vCPUs (Intel Xeon).", "r²SCAN single point, 3 runs (6 atoms, 12×12×12 k-mesh): 8 to 13 s each on 4 vCPUs, summing to 33 s.", "r²SCAN single point, 4 runs (48 atoms): from 28 s (3×3×3 k-mesh, spin-polarised) to 96 s (6×6×6 k-mesh) on 16 vCPUs (AMD EPYC), summing to 3.5 min.", "r²SCAN relaxation in a fixed cell, 4 runs (48 atoms, 3×3×3 k-mesh): from 17 s (4 steps) to 80 s (5 steps) on 16 vCPUs, summing to 2.6 min.", "Together these used 1.7 vCPU-hours.", "Its runs, timed or not, include those on the perfect crystal, but not any shared ones behind its elements' energies and its competing phases."]}}